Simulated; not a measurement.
{"step": "CH3C(C)CHC(C)CH3* → CH3C(C)CH* + CH3CC*", "face": "Ru(0001)", "about": "Part of a network of reactions for the thermal atomic layer deposition of Ru on itself. The slab was cut from the crystal at rev-vdW-DF2's lattice (a = 2.711, c = 4.276 Å), and is 6.4 Å thick, with its lowest 50% of atoms held. In rev-vdW-DF2's tests of this slab with Cl, CO and an adatom, a finer k-mesh than the energies' moved an energy of adsorption by up to 0.01 eV (0.5%), a wider cell (where the site was the same) by 0.01 eV (0.6%), and more held layers by 0.07 eV (3.3%), where the percentages are of those energies' mean size.", "method": "Plane-wave PAW DFT in our DFT code. rev-vdW-DF2 made the structures and vibrations, from starts that learned potentials proposed, and r²SCAN+rVV10, optB88-vdW and RPBE are single points on those structures. optB88-vdW is close kin to rev-vdW-DF2, so their agreement shows little, and RPBE has no dispersion, so it binds large fragments too weakly. A star marks what is adsorbed. Each fragment is alone in its cell on a clean face, where a film that grows is crowded and rough. Energies are electronic, with no zero-point energy unless they say so. The slab is Ru64, with its lowest 32 atoms held, in a cell of 1.02 nm² by 25 Å, with a dipole correction. Its k-mesh is 2×2 shifted for structures and 3×3 shifted for energies, which are extrapolated from a Gaussian smearing of 0.2 eV. Each energy had a search for lower electronic states. rev-vdW-DF2's also tested for a magnet, and the other methods have spin only where it found one. Wavenumbers are with the slab held still, so by the reduced mass the stretch of a bond to one of its atoms is too low, by up to about half where that atom is much the lighter. Reactants and products are each at their lowest found, and apart, from runs that aren't among those timed here. Atoms count as bonded within 1.22 times the sum of their covalent radii plus 0.1 Å, and hollows of different stacking aren't told apart.", "search": "The learned potential PET-MAD began 18 scans and 40 guesses with the bonds half made, and refined the lowest, which it also tried at 24 other places. Another learned potential climbed from 32 copies of the lowest tops. DFT tried 1 of the lowest paths, and a lower one may exist. Moves between sites and conformers are taken to be faster than the step. One calculator jumped between all these structures, which is the likely cause of any warning on its trajectory's energy.", "known_errors": ["Against 15 barriers of small molecules on Ru, Rh, Ir and NiAl, derived from measurements (three are those of functionals that match molecular beams, one of them RPBE), the mean absolute error was 0.41 eV (46% of the mean size) in rev-vdW-DF2, 0.50 (55%) in r²SCAN+rVV10, 0.35 (39%) in optB88-vdW and 0.16 (18%) in RPBE. On average rev-vdW-DF2 put the 7 from the gas 0.56 eV (77%) too low, the 5 splittings on the surface 0.29 eV (31%) too low and the 3 recombinations 0.28 eV (22%) too high. In rev-vdW-DF2, 29 differences between them of over 0.2 eV (0.87 on average) were 58% off, and 86% had the right sign. So rev-vdW-DF2 missed our pass mark (0.2 eV and 25%, with differences under 50% off and 85% right in sign). RPBE met it. Trends between faces are barely tested. No measured case had a halogen, a precursor or a large ligand, or was on Mo or a silicide.", "A random 162 steps were searched again on PET-MAD alone, about three times as hard and from another seed. In rev-vdW-DF2 its top was over 0.1 eV lower (about 14% of a typical barrier) in 24, and that much higher in 11. Only 10 of the lower ones were converged saddles that lead to the products, and those were at most 0.5 eV lower.", "As a test of the program alone, VASP made r²SCAN+rVV10 single points on the same structures for 1099 steps of smaller fragments without spin. Its barriers differed from our DFT code's by a mean 0.004 eV (0.6% of their mean size), and by at most 0.03."], "outcome": "The top is a saddle that was converged on DFT's forces, with a negative curvature along its mode. DFT relaxations from its two sides gave the structures before and after it. Those could stop at 0.05 eV/Å, so either may be a shelf and no true minimum.", "top_above_the_reactants_eV": {"rev-vdW-DF2": 1.47, "r²SCAN+rVV10": 1.51, "optB88-vdW": 1.55, "RPBE": 1.47, "range": "0.08 eV, 5% of their mean size (0.08 eV without RPBE)"}, "reaction_energy_eV": {"rev-vdW-DF2": 0.49, "r²SCAN+rVV10": 0.43, "optB88-vdW": 0.57, "RPBE": 0.4, "range": "0.17 eV, 36% of their mean size (0.14 eV without RPBE)", "signs": "agree"}, "rates": {"about": "By transition-state theory, at kT/h over the highest in free energy of the top and the two sides, with no tunnelling, diffusion or count of equivalent paths. Where two fragments meet, a constant is per site, and is to be multiplied by both coverages. The adsorbate's atoms vibrate harmonically on a rigid slab, with imaginary modes and those under 50 cm⁻¹ raised to that, which understates the entropy of what is loosely bound.", "°C": [200, 300, 400], "forward": {"rev-vdW-DF2_zero_point_change_to_the_top_eV": -0.1, "rev-vdW-DF2_prefactor_over_the_top_at_300_°C_per_s": "1.3e+13", "log10_rate_constant_per_s": {"rev-vdW-DF2": [-1.6, 1.1, 2.9], "r²SCAN+rVV10": [-2.0, 0.7, 2.6], "optB88-vdW": [-2.4, 0.4, 2.4], "RPBE": [-1.5, 1.1, 2.9], "range": [0.9, 0.7, 0.5], "range_without_RPBE": [0.8, 0.7, 0.5]}}, "backward": {"rev-vdW-DF2_zero_point_change_to_the_top_eV": 0.02, "rev-vdW-DF2_prefactor_over_the_top_at_300_°C_per_s": "2.0e+12", "log10_rate_constant_per_s": {"rev-vdW-DF2": [1.7, 3.5, 4.8], "r²SCAN+rVV10": [0.7, 2.7, 4.1], "optB88-vdW": [1.7, 3.6, 4.9], "RPBE": [0.8, 2.8, 4.2], "range": [1.0, 0.9, 0.8], "range_without_RPBE": [1.0, 0.9, 0.8]}}}, "in_rev-vdW-DF2": {"apart": {"CH3C(C)CHC(C)CH3*": "C to 3 Ru (×2); C to 1 Ru (×2)", "CH3C(C)CH*": "C to 3 Ru; C to 1 Ru; C to 2 Ru", "CH3CC*": "C to 3 Ru (×2)"}, "along_the_path": {"before": {"eV_against_the_top_on_the_structures_mesh": -1.47, "parting_C2–C7_Å": 1.44, "bonded": "C to 3 Ru (×2); C to 1 Ru (×2)"}, "top": {"eV_against_the_top_on_the_structures_mesh": 0.0, "parting_C2–C7_Å": 2.09, "bonded": "C to 3 Ru (×2); C to 1 Ru (×2); C to 2 Ru"}, "after": {"eV_against_the_top_on_the_structures_mesh": -0.56, "parting_C2–C7_Å": 3.06, "bonded": "C to 3 Ru (×4); C to 1 Ru"}}, "at_the_top": {"bonds_to_the_slab_Å": {"C1–Ru(s)": [1.99, 2.0, 2.21], "C2–Ru(s)": [2.03], "C7–Ru(s)": [2.17, 2.19], "C9–Ru(s)": [2.17], "C10–Ru(s)": [2.01, 2.01, 2.09]}, "own_bonds_Å": {"C1–C2": 1.37, "C2–C3": 1.48, "C7–C9": 1.46, "C9–C10": 1.44, "C9–C11": 1.5}, "bader_charge_e": -1.14, "bader_charges_e": {"C1": -0.42, "C2": -0.18, "C3": 0.06, "C7": -0.31, "C9": -0.05, "C10": -0.48, "C11": 0.03}, "work_function_eV": {"clean": 5.3, "with_it": 4.25}, "d_band_centre_of_the_bonded_atoms_when_clean_eV": -1.46, "largest_move_of_a_slab_atom_Å": 0.2, "wavenumbers_cm-1": "371i 112 127 142 154 159 170 291 299 331 371 390 464 501 546 561 567 624 828 875 909 949 966 1003 1028 1064 1196 1291 1336 1348 1410 1413 1419 1424 1451 2920 2924 2926 2983 2985 3016 3022", "structure_Å": "C1 0.00 0.00 1.37; C2 0.25 1.15 2.07; C3 0.79 1.54 3.39; H4 1.78 1.09 3.53; H5 0.13 1.17 4.20; H6 0.89 2.63 3.48; C7 -1.48 2.27 1.75; H8 -1.36 3.18 2.36; C9 -2.58 1.40 2.14; C10 -2.76 0.23 1.31; C11 -3.49 1.76 3.28; H12 -3.09 1.35 4.22; H13 -3.59 2.85 3.39; H14 -4.49 1.32 3.12; Ru(s) -1.40 -0.62 0.10; Ru(s) 1.38 -0.60 0.06; Ru(s) -0.03 1.87 0.19; Ru(s) -2.81 1.89 0.04; Ru(s) -4.15 -0.56 0.11"}}, "run_times": ["a search for a fragment's poses with the learned potential PET-MAD (78 atoms): 294 s on 16 vCPUs (AMD EPYC).", "a search for a step's saddles with the learned potential PET-MAD (78 atoms): 425 s on 16 vCPUs (AMD EPYC).", "rev-vdW-DF2 search for a saddle and its ends in our DFT code, with the learned potential PET-MAD choosing the steps (78 atoms): 534 s on 16 vCPUs (AMD EPYC).", "rev-vdW-DF2 relaxation of a slab in our DFT code (64 atoms): 29 s on 16 vCPUs (AMD EPYC).", "rev-vdW-DF2 single point on a slab in our DFT code, with a search for lower electronic states, 3 runs (64 to 78 atoms): 18 to 361 s each on 16 vCPUs (AMD EPYC).", "r²SCAN+rVV10 single point on a slab in our DFT code, with a search for lower electronic states, 2 runs (64 to 78 atoms): 115 to 194 s each on 16 vCPUs (AMD EPYC).", "optB88-vdW single point on a slab in our DFT code, with a search for lower electronic states, 2 runs (64 to 78 atoms): 35 to 47 s each on 16 vCPUs (AMD EPYC).", "RPBE single point on a slab in our DFT code, with a search for lower electronic states, 2 runs (64 to 78 atoms): 31 to 65 s each on 16 vCPUs (AMD EPYC).", "searches for saddles and their ends with a learned potential, and not DFT (78 atoms): 18 s on one shared H100.", "rev-vdW-DF2 force constants of an adsorbate by finite differences in our DFT code, 3 runs (78 atoms): 395 to 590 s each on 16 vCPUs (AMD EPYC)."]}